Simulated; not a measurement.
{"formula": "Mg3Si6P8", "space_group": "P4_332", "property": "point defect", "of": {"defect": "As on P's site", "site": ["P", "8c", 0.3537, 0.3537, 0.3537]}, "method": {"name": "r²SCAN supercell at one k-point, searched from several starting structures in PBEsol, corrected for its size, and set against HSE06's band edges", "program": "VASP 6.6.1, with our DFT code for the band edges and the permittivity, and pydefect 0.10.1 for the correction"}, "notes": ["The remaining notes are on the crystal's structure and ground state.", "The gap in r²SCAN is typically 20 to 30% too narrow, by our tests."], "caution": "Some of these results are doubtful; see the notes after them.", "structure": {"cell": {"a": 11.287}, "sites": [["Mg", "4a", 0.125, 0.125, 0.125], ["Mg", "8c", 0.4888, 0.4888, 0.4888], ["Si", "24e", 0.049, 0.3198, 0.4205], ["P", "8c", 0.3537, 0.3537, 0.3537], ["P", "24e", 0.1117, 0.1374, 0.3757]], "relaxed_in": "r²SCAN", "starting_structure": "a calculated one from the Open Quantum Materials Database"}, "values": {"host_band_gap_eV": 2.69, "stable_charges": [0], "transition_levels": [], "formation_energy_with_fermi_level_at_valence_band_top_eV": {"0": 0.05, "-2": 5.92}, "formation_energy_with_fermi_level_in_mid_gap_eV": 0.05, "growth_for_these_energies": {"favours_the_defect": "most", "chemical_potentials_from_elements_at_0_K_eV": {"As": -0.25, "P": -0.36}, "in_equilibrium_with": ["the phases into which the crystal would decompose, in its place", "solid SiP from the Materials Project", "solid SiAs (structure by analogy)"]}}, "ground_state": {"method": "r²SCAN", "program": "our DFT code", "energy_above_hull_meV_per_atom": 8, "magnetic_order": "none"}, "notes_on_the_results": {"notes": ["Charges from +2 to −2 were calculated, in a supercell of 68 atoms whose images lie 11.3 Å apart. There, at one mean-value k-point, away from Γ, VASP relaxed 17 defect structures with PBEsol, and then, with r²SCAN, the best at each charge that the defect held. A relaxation stops, often at its first step in the second functional, once it is predicted to gain under 4 meV more in the first or 8 meV in the second, and that gain is counted. One that runs out of steps may have up to 50 meV left. The size correction (after Kumagai and Oba) uses a static permittivity of 10.9. Of two sites it is on the one that is lowest at a charge of 0, by 0.03 eV in PBEsol. Its other charges were started only there, and on another site its levels may differ.", "Aligned by the mean electrostatic potential, HSE06's valence-band top lies 0.32 eV below r²SCAN's, and its conduction-band bottom 0.13 eV above r²SCAN's, whose gap is 2.24 eV with the supercell's settings. Unless it is said below, a deep level stays put while those edges move, so its depth changes by that edge's shift.", "The defect is neutral at every Fermi level, with no level in the gap. No negative state was found to be stable in the gap (though the crossing (0/−2) lies only 0.25 eV inside the conduction band).", "At a charge of 0, it has 3 Si at 2.42 Å and 1 Mg at 2.69 Å, where P had 3 Si at 2.32 Å and 1 Mg at 2.64 Å.", "These energies put the crystal 8 meV per atom above its competing phases of other formulas, which is within the functional's error, so it is taken as level with them, which narrows the chemical potentials' range or fixes them.", "At a charge of −2, where it isn't stable, the last carriers may be the band's own, which only so small a cell holds near the defect. An electron that might trap itself beside it wasn't sought. Only the nearest neighbours are listed, so longer bonds may be left out. HSE06 often makes so wide a gap too narrow, by a few tenths of an eV or, in the widest, by over 2 eV, so levels may lie further from one edge or both than is given, and one just inside the true gap may be missed. The edges' error also passes into the formation energies of charged states, and of those with a shallow or localised carrier."], "on_the_method": {"known_error": "This sort of defect wasn't checked systematically, but donors' levels deeper than 0.1 eV were 0.4 eV from measured ones on average, and anion vacancies' 0.6 eV; formation energies were 0.5 eV off for Schottky and Frenkel pairs, nearly all in halides, and a like calculation of neutral oxygen vacancies was 0.8 eV off."}}, "run_times": {"this_property": ["Our DFT code, r²SCAN single point (68 atoms, 2×2×2 k-mesh): 41 s on 4 vCPUs (Intel Xeon).", "Our DFT code, HSE06 single point with band energies (68 atoms, 4 k-points, bands at 3 k-points): 6.2 min on 32 vCPUs (Intel Xeon).", "Our DFT code, r²SCAN single point with band energies (68 atoms, 3×3×3 k-mesh, bands at 4 k-points): 40 s on 16 vCPUs (Intel Xeon).", "Our DFT code, r²SCAN DFPT Γ-point phonons, permittivity and Born charges with their ground state (68 atoms, 3×3×3 k-mesh, further k-points of its own for the field's response): 6.9 min on 16 vCPUs (Intel Xeon).", "pydefect, finite-size charge corrections, 14 runs: 2 s each on 4 vCPUs (Intel Xeon), summing to 28 s.", "Its runs, timed or not, include those on the perfect crystal, and any on an element, but not those behind its hull of competing phases."]}}